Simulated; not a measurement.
{"formula": "Rb5CdF8", "space_group": "I-4", "property": "magnetic ground state among collinear orders", "method": {"name": "r²SCAN", "program": "dft", "known_error": "On oxides and halides that come out as metals without a U in our tests, it told rightly whether a magnet has a net moment or is an antiferromagnet in 25 of 44, and gave moments to 32 of 38 that have no magnetic order. Its competing phases and elements may have used any of our builds. Put on one zero, their energies agreed within 0.13 meV per atom in nine of ten, but about one magnetic run in fifty ended in another state."}, "notes": ["The moments are spins alone, and a site's is that within a sphere whose radius is about 0.4 of its atom's shortest bond.", "A label such as F1 counts that element's sites, in the structure's order.", "r²SCAN can give a metal moments that are too large, or that the real one lacks, and can choose the wrong order."], "caution": "Some of these results are doubtful; see the notes after them.", "structure": {"cell": {"a": 7.919, "c": 8.124}, "sites": [["Rb", "2a", 0, 0, 0], ["Rb", "8g", 0.1163, 0.2403, 0.6346], ["Cd", "2c", 0, 0.5, 0.25], ["F", "8g", 0.0775, 0.2234, 0.2956], ["F", "8g", 0.0599, 0.3503, 0.9831]], "relaxed_in": "r²SCAN", "starting_structure": "a calculated one from the Alexandria database"}, "values": {"magnetic_order": "ferromagnetic", "kind_of_order_is_decided_in_this_method": false, "net_moment_μB_per_formula_unit": 1.0, "magnetisation_T": 0.046, "site_moments_μB": {"F1": 0.03, "F2": 0.22}, "spin_polarisation_at_fermi_level_percent": -99, "whole_band_gap_of_the_insulating_spin_eV": 5.95, "list_of_orders": [{"order": "parallel spins", "energy_meV_per_magnetic_atom": 0}, {"order": "spins opposed in none of the F2–F2 pairs at 3.99 Å and all at 4.19 Å", "energy_meV_per_magnetic_atom": 0.3}, {"order": "spins opposed in all of the F2–F2 pairs at 3.99 Å and all at 4.19 Å", "energy_meV_per_magnetic_atom": 0.3}, {"order": "spins opposed in all of the F2–F2 pairs at 3.99 Å and none at 4.19 Å", "energy_meV_per_magnetic_atom": 0.5}]}, "ground_state": {"method": "r²SCAN", "program": "dft", "energy_above_hull_meV_per_atom": 69}, "notes_on_the_results": {"notes": ["By their coarse meshes of k-points, the list's energies can be several meV off.", "The polarisation is averaged over about 0.1 eV, and is negative since it favours the minority spin.", "The magnetic order is undecided, since the lowest states are too close to rank with confidence. One of them has opposed spins and no net moment, and the values are for another.", "This is the lowest state found from 11 collinear starts. The list's distances and energies, per magnetic atom, are from rougher runs with fewer k-points, on the structure relaxed from parallel spins. The list leaves out further states, from +2.6 up. The atoms that count as magnetic here are half of the F.", "The ground state's Fermi level lies less than 0.1 eV below a gap of about 5.7 eV, with 1 hole between them for every 14 atoms. It is a half-metal, with its gap in the majority spin. The crystal's carriers and moments are those of holes in its anions' p bands. A functional without exact exchange spreads such holes too far, and so can a hybrid on the same symmetric structure. A real crystal would probably trap them, on single anions or in bonds between two, and not be a magnetic metal."]}}